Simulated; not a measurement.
{"formula": "AgAsTeO6", "space_group": "P-31c", "property": "point defect", "of": {"defect": "Ag vacancy"}, "method": {"name": "HSE06 supercell at one k-point, with the atoms held where r²SCAN left them after a search in PBEsol, and corrected for its size", "program": "VASP 6.6.1, with our DFT code for the band gap and the permittivities, and pydefect 0.10.1 for the correction"}, "notes": ["Charges from +1 to −1 were calculated, in a supercell of 72 atoms whose images lie 10.0 Å apart. There, at one mean-value k-point, away from Γ, VASP relaxed six defect structures with PBEsol, and then, with r²SCAN, the best at each charge that the defect held. A relaxation stops, often at its first step in the second functional, once it is predicted to gain under 4 meV more in the first or 8 meV in the second, and that gain is counted. One that runs out of steps may have up to 50 meV left. The size correction (after Kumagai and Oba) uses a static permittivity of 6.1 to 10.9 by axis.", "The remaining notes are on the crystal's structure and ground state.", "r²SCAN puts Cu's and Ag's filled d levels too high, so such a compound's gap is typically 0.8 to 1.5 eV too narrow, and can close."], "caution": "Some of these results are doubtful; see the notes after them.", "structure": {"cell": {"a": 5.023, "c": 10.606}, "sites": [["Ag", "2b", 0, 0, 0], ["As", "2c", "1/3", "2/3", 0.25], ["Te", "2d", "2/3", "1/3", 0.25], ["O", "12i", 0.0135, 0.3848, 0.1504]], "relaxed_in": "r²SCAN", "starting_structure": "a calculated one from the Alexandria database"}, "values": {"stable_charges": null, "transition_levels": null}, "ground_state": {"method": "r²SCAN", "program": "our DFT code", "energy_above_hull_meV_per_atom": 0, "magnetic_order": "none"}, "notes_on_the_results": {"notes": ["VASP then ran HSE06 on two of the defect's structures and on the perfect cell, with the atoms held. Those are the states that were stable in r²SCAN or might become so, and the hybrid hasn't tested any other charge. The valence-band top is the perfect cell's highest level, moved by r²SCAN's step from its k-point to the true top, and the gap of 2.1 eV is HSE06's by our DFT code. These values leave out spin–orbit coupling, which narrows the ground state's gap by 0.05 eV.", "Its levels in HSE06 aren't settled, since not every run finished soundly.", "Counting from the valence-band top, the study from r²SCAN's energies, in the same gap, has (0/−1) at 0.27 eV. That study's energy at a charge of 0 isn't plain r²SCAN's, whose self-interaction tends to spread a carrier. The trapped hole's energy is taken from its orbital, as calculated in the same structure without that carrier. Not all of that study's levels are settled.", "These further numbers aren't settled. HSE06 has only a state at a charge of −1, and so no level."], "on_the_method": {"known_error": "This sort of defect wasn't checked systematically, but donors' levels deeper than 0.1 eV were 0.3 eV from measured ones on average, and anion vacancies' 0.5 eV."}}, "run_times": {"this_property": ["Our DFT code, r²SCAN single point (18 atoms, 48 k-points): 11 s on 4 vCPUs (Intel Xeon).", "Our DFT code, HSE06 single point with band energies (18 atoms, 75 k-points, bands at 3 k-points): 97 s on 16 vCPUs (Intel Xeon).", "Our DFT code, r²SCAN single point with band energies (18 atoms, 108 k-points, bands at 4 k-points): 17 s on 4 vCPUs (Intel Xeon).", "Our DFT code, r²SCAN DFPT Γ-point phonons, permittivity and Born charges with their ground state (18 atoms, 108 k-points, further k-points of its own for the field's response): 1.8 min on 16 vCPUs (Intel Xeon).", "pydefect, finite-size charge corrections, 9 runs: 2 to 3 s each on 4 vCPUs, summing to 22 s.", "Its runs, timed or not, include those on the perfect crystal, and the semilocal search for the defect's structures."]}}